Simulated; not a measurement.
{"formula": "Zr6NiAs2", "space_group": "P-62m", "property": "plasma frequency and Fermi velocity", "method": {"name": "r²SCAN", "program": "The DFT code and BoltzTraP2 26.3.1", "known_error": "In our tests on 28 metals, its plasma frequencies missed the measured ones by 13% in the median and were mostly too high, most of all in the magnets Fe and FeSn, at 1.7 and 2.6 times the measured."}, "notes": ["BoltzTraP2 interpolated the bands from 120 irreducible k-points. The sums over the Fermi surface are at 300 K, without spin–orbit coupling. The plasma frequency is Drude's, unscreened. All electrons are taken to have one mean free path λ, which isn't calculated. Correlations that make electrons heavier are left out."], "values": {"plasma_frequency_eV": 3.1, "rms_fermi_velocity_1e5_m_per_s": 3.14, "resistivity_times_mean_free_path_1e-16_ohm_m2": 16.7, "lowest_plasma_frequency_eV": 2.07, "highest_plasma_frequency_eV": 4.51, "resistivity_times_mean_free_path_along_best_axis_1e-16_ohm_m2": 8.13, "resistivity_times_mean_free_path_along_worst_axis_1e-16_ohm_m2": 35.3}, "structure": {"cell": {"a": 7.477, "c": 3.626}, "sites": [["Zr", "3f", 0.4131, 0, 0], ["Zr", "3g", 0.7528, 0, 0.5], ["Ni", "1a", 0, 0, 0], ["As", "2d", "1/3", "2/3", 0.5]], "relaxed_in": "r²SCAN", "starting_structure": "a calculated one from the Alexandria database"}, "ground_state": {"method": "r²SCAN", "program": "dft", "energy_above_hull_meV_per_atom": 2, "magnetic_order": "none"}, "notes_on_the_results": {"notes": ["The plasma frequency is 2.07 eV in the ab plane and 4.51 along c, with a root mean square of 3.10. On their own k-mesh, these sums have 0.73 states per eV and atom at the Fermi level.", "The resistivity times λ is 35.3 × 10⁻¹⁶ Ω m² in the ab plane and 8.13 along c, with a harmonic mean of 16.7."]}, "run_times": {"this_property": ["r²SCAN single point with band energies, 2 runs (9 atoms, 297 k-points): 25 s (bands at 56 k-points) and 35 s (bands at 120 k-points) on 4 vCPUs (AMD EPYC).", "r²SCAN single point with band energies (9 atoms, 297 k-points, bands at 320 k-points): 27 s on 16 vCPUs (AMD EPYC).", "BoltzTraP2, band interpolation and Boltzmann transport, 2 runs (9 atoms): 4 s (8 bands, 120 irreducible k-points) and 5 s (7 bands, 56 irreducible k-points) on 4 vCPUs (AMD EPYC).", "Together these used 12 vCPU-minutes."]}}